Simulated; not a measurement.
{"formula": "UN", "space_group": "Fm-3m", "property": "relaxed structure and ground state", "method": {"name": "PBE", "program": "VASP 6.6.1", "in_general": "The crystal is relaxed with density functional theory in VASP, a plane-wave PAW code, using PBE, a GGA functional, with spin. DFT starts from a learned potential's guess (PET-MAD or PET-OMat) where that lies near the starting structure, and from the starting structure too where the guess goes far. A few collinear magnetic orders are tried wherever a moment survives, and the relaxation keeps the starting symmetry unless such an order lowers it. All this is at 0 K, for perfectly ordered crystals, without zero-point energy, spin–orbit coupling, a Hubbard U or long-range dispersion forces. VASP gives the energies, forces and stresses, and our own optimiser moves the atoms and the cell, with the stress corrected for the finite cutoff.", "caveats": ["The moments on uranium are the spins alone, without the orbital moment, which opposes the spin and is usually as large or larger. The real moments on uranium, and their order, may be quite different, and in many such metals they vanish.", "Spin–orbit coupling, which is left out, splits the 5f bands of uranium, and DFT can miss strong correlation in them, so the real states at the Fermi level may be quite different."]}, "notes": ["The moments on uranium are the spins alone, without the orbital moment, which opposes the spin and is usually as large or larger. The real moments on uranium, and their order, may be quite different, and in many such metals they vanish.", "Uranium has no stable isotope, so this crystal is radioactive."], "caution": "Some of these results are doubtful; see the notes after them.", "values": {"volume_Å3_per_atom": 14.38, "density_g_per_cm3": 14.56, "formation_energy_eV_per_atom": -1.315, "band_gap_eV": 0.0, "magnetic_order": "ferromagnetic", "net_spin_moment_μB_per_formula_unit": 1.26, "largest_atomic_spin_moment_μB": 1.04}, "structure": {"cell": {"a": 4.863}, "sites": [["U", "4a", 0, 0, 0], ["N", "4b", 0.5, 0.5, 0.5]], "relaxed_in": "PBE", "starting_structure": "a measured one from the Crystallography Open Database", "before_relaxation": {"space_group": "Fm-3m", "cell": {"a": 4.89}, "sites": [["U", "4a", 0, 0, 0], ["N", "4b", 0.5, 0.5, 0.5]]}}, "measured": ["Measured at an unlisted temperature: a = 4.890 Å (Monatshefte für Chemie 110, 1109, 1979; COD 1537957). The relaxed volume is 1.6% smaller."], "notes_on_the_results": {"notes": ["Relaxed UN: space group Fm-3m, 2 atoms in the primitive cell, 14.38 Å³ per atom, 14.56 g/cm³", "Neighbours: U has 6 N at 2.43 Å and 12 U at 3.44 Å [UN₆ octahedron]. N has 6 U at 2.43 Å.", "Formation energy: −1.315 eV per atom, from α-U (space group Cmcm) and N₂ molecules.", "Magnetism: ferromagnetic, with a net moment of 1.26 μB per formula unit (μ₀M = 0.513 T). The pairs that N bridges at over 140° are U–N–U at 4.86 Å (180°). The moments within atomic spheres, whose radii are about 0.4 of each atom's shortest bond and so grow with it, are U 1.04, N −0.06 μB.", "This is the lowest state found from 15 collinear starts. On the structure relaxed from parallel spins, rougher runs with fewer k-points give the states these energies in meV per U, by the share of U–U pairs that are opposed: parallel, 0; 1/3 at 3.44 Å and 1/3 at 4.86 Å, +17.8; 1/4 at 3.44 Å and half at 4.86 Å, +19.1; half at 3.44 Å and all at 4.86 Å, +40. With each relaxed and with the full k-points, the best other state of short period lies 40 meV per U higher. An order that turns over less often, as with two layers up and two down, or unevenly, as with one spin in four, lies closer to parallel spins, at +18.6 meV per U with the full k-points, but isn't counted as the best other state. At least one more order whose period is longer than the shortest in its direction lies closer too, and isn't counted either. The list leaves out further states, from +41 up.", "The fillings of the 5f orbitals in these states weren't compared, so some of the difference between them may not be a coupling of the spins. A test from parallel spins can end in the filling that they have here, and so can't rule that out.", "Band gap (PBE): none, so it is a metal. The density of states at the Fermi level, averaged over about 0.1 eV, is 1.92 per eV per atom. Its spin polarisation is 64%, in favour of the majority spin. Spin–orbit coupling, which is left out, splits the 5f bands of uranium, and DFT can miss strong correlation in them, so the real states at the Fermi level may be quite different."]}, "run_times": {"this_calculation": ["VASP, PBE single point, 21 runs: from 8 s (2 atoms, 6×6×6 k-mesh, spin-polarised, light settings) to 3.1 min (8 atoms, 1,024 k-points, spin-polarised) on 16 vCPUs, summing to 15 min.", "The learned potential PET-OMat, finite-difference Hessian to precondition DFT's relaxation, 6 runs: from 7 s (2 atoms) to 11 s (8 atoms) on 4 vCPUs (AMD EPYC), summing to 57 s.", "VASP, PBE relaxation, 6 runs (spin-polarised): from 31 s (2 atoms, 16×16×16 k-mesh, 2 steps) to 2.3 min (4 atoms, 2,048 k-points, 2 steps) on 16 vCPUs, summing to 7.0 min.", "VASP, PBE single point with band energies (2 atoms, 16×16×16 k-mesh, bands at 132 k-points, spin-polarised): 35 s on 16 vCPUs (AMD EPYC).", "Together these used 6.1 vCPU-hours."]}}